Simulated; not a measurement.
{"formula": "CaPd2", "space_group": "Fd-3m", "property": "surface energy and work function", "of": {"face": "(1 0 0)", "terminations": ["Ca, with 2 Pd at 0.96 Å beneath it as cut", "2 Pd, with Ca at 0.96 Å beneath it as cut"]}, "method": {"name": "r²SCAN on a slab", "program": "dft", "known_error": "In our r²SCAN tests, work functions were 0.2 eV too low on average and up to 0.7 (37 faces of 16 crystals), and five elements' mean surface energies within 21% of measurement; compounds' are untested."}, "notes": ["The surface stress is rough: in our test on one face of a metal, it went from 0.8 to 1.9 N/m with the mesh and the thickness.", "The cut breaks 34.0 Ca–Pd (3.18 Å), 13.6 Pd–Pd (2.71 Å) and 6.8 Ca–Ca (3.32 Å) bonds per nm², for the two new faces together.", "The slab's two sides differ, so its energy and stress are their means, and any pair of numbers is in the order of the terminations.", "The slab is bare and stoichiometric. A learned potential (PET-OMat) chose its cut and starting positions, from which r²SCAN relaxed it, with its middle held. A reconstruction may have been missed, and no other thickness was tried."], "caution": "The crystal's structure or ground state is in some doubt; see the notes after the results.", "structure": {"origin_choice": 2, "cell": {"a": 7.668}, "sites": [["Ca", "8a", 0.125, 0.125, 0.125], ["Pd", "16d", 0.5, 0.5, 0.5]], "relaxed_in": "r²SCAN", "starting_structure": "a calculated one from the Materials Project", "slab": {"atoms": 24, "thickness_A": 15.3, "surface_cell": {"a": 5.42, "b": 5.42, "gamma": 90.0}}}, "values": {"mean_surface_energy_J_per_m2": 1.33, "work_function_eV": [2.8, 4.11], "mean_tensile_surface_stress_averaged_over_directions_N_per_m": 1.4, "outer_atoms_move_out_from_slab_middle_A": [{"Ca": -0.09}, {"Pd": -0.16}]}, "ground_state": {"method": "r²SCAN", "program": "dft", "energy_above_hull_meV_per_atom": 0, "magnetic_order": "none"}, "notes_on_the_results": {"notes": ["Another cut of this face gives 1.23 J/m².", "Another cut of this face gives 1.29 J/m².", "The remaining notes are on the crystal's structure and ground state.", "Learned potentials relaxed some other structures of this formula and put them higher, and DFT didn't calculate them, so one may still be lower."]}, "run_times": {"this_property": ["The learned potential PET-OMat, first guess at the structure, which DFT may not use (6 atoms): 8 s on 4 vCPUs (AMD EPYC).", "The learned potential PET-OMat, screening and relaxations of candidate slabs, 3 runs (at most 112 atoms): from 33 s (1 face) to 2.0 min (7 faces) on 16 vCPUs (AMD EPYC), summing to 3.2 min.", "r²SCAN relaxation in a fixed cell, 7 runs (cell with vacuum, 4 steps): from 21 s (24 atoms, 49 k-points) to 75 s (30 atoms, 35 k-points) on 16 vCPUs (AMD EPYC), summing to 5.4 min.", "r²SCAN single point, 10 runs: from 22 s (24 atoms, 100 k-points, cell with vacuum) to 81 s (30 atoms, 80 k-points, cell with vacuum) on 16 vCPUs (AMD EPYC), summing to 8.3 min.", "r²SCAN single point, 3 runs (6 atoms): from 25 s (1,500 k-points) to 46 s (1,920 k-points) on 4 vCPUs (AMD EPYC), summing to 1.9 min.", "Together these used 4.7 vCPU-hours.", "These runs were for 7 cuts of its faces together."]}}